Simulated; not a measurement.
{"formula": "NaBr", "space_group": "Fm-3m", "property": "sound speeds, the Debye temperature, and rough estimates of the thermal conductivity", "method": {"name": "Christoffel's equation for sound, starting from the crystal as relaxed in optB86b-vdW", "program": "VASP 6.6.1", "run_in": "optB86b-vdW", "by_quantity": ["Debye temperature, longitudinal speed of sound, transverse speed of sound: optB86b-vdW, from the elastic constants"], "in_general": "The elastic constants, from strained cells in the ground state's own method, give the speeds and the Debye temperature. Cahill's model gives the conductivity of a glass, and Slack's formula a rough one for the crystal, with no scattering calculated and the anharmonicity guessed from Poisson's ratio. In our test on 51 measured crystals, with r²SCAN's elastic constants, Slack's was typically off by a factor of 2.6, either way. The ground state's own program gives the stresses. Our own scripts fit the elastic constants to them, and apply the published formulas."}, "structure": {"cell": {"a": 5.946}, "sites": [["Na", "4a", 0, 0, 0], ["Br", "4b", 0.5, 0.5, 0.5]], "relaxed_in": "optB86b-vdW", "starting_structure": "a measured one from the Crystallography Open Database"}, "values": {"longitudinal_sound_speed_of_a_polycrystal_in_km/s": 3.5, "shear_sound_speed_of_a_polycrystal_in_km/s": 2.02, "Debye_mean_of_the_sound_speeds_in_km/s": 2.22, "highest_sound_speed_in_any_direction_in_km/s": 3.87, "lowest_sound_speed_in_any_direction_in_km/s": 1.76, "acoustic_impedance_of_a_polycrystal_in_MRayl": 11.4, "Debye_temperature_from_the_elastic_constants_in_K": 222, "least_lattice_thermal_conductivity_at_300_K_by_Cahill's_model_in_W/(m_K)": 0.46, "lattice_thermal_conductivity_at_300_K_by_Slack's_formula_in_W/(m_K)": 5.0}, "notes_on_the_results": {"notes": ["Sound, from the elastic constants by VASP's optB86b-vdW: in a polycrystal 3.50 km/s lengthwise and 2.02 in shear, from a bulk modulus of 22.1 GPa, a shear modulus of 13.3 GPa and a density of 3.25 g/cm³. Its acoustic impedance is 11.4 MRayl.", "The three waves' speeds in km/s are 3.87, 1.76 and 1.76 along a. Over all directions they range from 1.76 to 3.87.", "Debye temperature: 222 K, from a mean speed of 2.22 km/s, which is over the single crystal's directions and weights the slowest waves most.", "Cahill's model gives 0.46 W/(m K) at 300 K for the conductivity that its lattice would have as a glass, which is roughly the least that it could have.", "Slack's formula gives 5 W/(m K) at 300 K, for 2 atoms in the primitive cell and a Grüneisen parameter of 1.50, which is only guessed from Poisson's ratio, 0.25. No scattering of phonons was calculated."]}, "run_times": {"this_calculation": ["The learned potential PET-OMat, finite-difference Hessian to precondition DFT's relaxation, 2 runs (2 atoms): 1 s each on 4 vCPUs (AMD EPYC).", "VASP, optB86b-vdW relaxation in a fixed cell for the elastic constants, 2 runs (2 atoms, 7×7×7 k-mesh, 1 step): 16 to 17 s each on 16 vCPUs (AMD EPYC).", "Together these used 8.9 vCPU-minutes."]}}